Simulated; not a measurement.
{"material": "amorphous SiO₂/largely crystalline HfO₂ with an oxide layer of 50% Ca and 50% Y", "family": "dipole layers between amorphous silica and largely crystalline hafnia", "design": {"dopant": "Ca", "codopant": "Y", "share": 50}, "added_cations_1e14_per_cm2": {"Ca": 3.63, "Y": 3.63}, "method": "Learned potentials made this structure. NEP89 quenched the two films, and PET-MAD relaxed them, and then, with every mass set to 25 u, melted the middle of the stack at 5000 K, held it at 3200 K for 4.5 ps, cooled it to 1400 K in 9 ps and then to 100 K, and relaxed it. r²SCAN at 500 eV (PAW, Γ point, dipole correction) then relaxed it for up to 12 steps, towards 0.12 eV/Å. Atoms tagged 0 stayed where the potentials put them, and those tagged 2 moved as one body. The undoped stacks' and crystalline oxides' values were calculated beforehand in the DFT code, with the same PAW files. A threshold shift is the vacuum step of a blank, which is the same stack with a layer of HfO₂, less this stack's.", "check_against_measurements": "This method missed its check: for six elements, differences between mean shifts were 0.32 V off, where 0.25 was allowed and predicting no change gives 0.44. That supports a large change's direction, and not its size. The other quantities are unchecked. No measured shift was compared for Ca. Measured with Y alone, in other stacks: −0.14 V for 0.1 nm of its oxide, and −0.22 V for 0.7 nm (Zheng et al., IEEE Transactions on Electron Devices, 2022).", "limits": "There is no silicon channel, gate metal or fixed charge, and the layer was put at the interface by hand. The potentials have no explicit long-range electrostatics. PET-MAD's energies favour large dipoles more than r²SCAN's do, so it probably exaggerates differences between layers. The slab's free faces can set its gap. The melt's height is fixed by an assumed volume for each oxide, which the added thickness mostly repeats.", "note": "This is one small glass. Its step scatters from glass to glass by 0.6 to 1.2 V, depending on the layer, so only the mean of many is a prediction. A state's shares are as the DFT code divides it among the atoms, and another division would give other shares.", "zero_of_the_shifts": "The blank only adds HfO₂ to HfO₂, which should shift nothing, yet its vacuum step lies 0.26 ± 0.05 V from that of the stack with no layer, for an unknown cause. So the zero of these shifts is unsure by about that much, and those from the blank were mostly more negative than the measured ones.", "threshold_shift_of_all_cells_V": {"mean": -0.735, "standard_error": 0.08, "cells": 128, "mean_from_the_stack_with_no_layer": -0.47}, "r2SCAN": {"vacuum_step_hafnia_less_silica_eV": -1.509, "slab_gap_eV": 3.649, "highest_filled_state_shares": {"O": 0.94, "Si": 0.04, "Hf": 0.0, "Ca": 0.0, "Y": 0.01}, "lowest_empty_state_shares": {"O": 0.39, "Si": 0.0, "Hf": 0.61, "Ca": 0.01, "Y": 0.0}, "threshold_shift_V": 0.157, "largest_force_left_eV_per_angstrom": 0.39, "dopants": {"Ca": {"effective_coordination_number": 4.98, "oxygen_bond_angstrom": 2.354, "share_of_its_oxygens_on_Si": 0.32, "share_of_its_oxygens_on_Hf": 0.77}, "Y": {"effective_coordination_number": 5.22, "oxygen_bond_angstrom": 2.276, "share_of_its_oxygens_on_Si": 0.63, "share_of_its_oxygens_on_Hf": 0.68}}, "Si_O_Si_bridges": 40, "oxygens_on_one_Si": 16, "O_O_bonds": 0}, "structure_from_the_learned_potentials": {"cell_angstrom": [10.5, 10.5, 29.0], "elements": "O O O O Si O O Si O Si O Si O O O O O Si Si O O Si Si Si O Si O O O Si O O O Si Si O O O Si O Si O O Si O Si O O Si O O O O O Si O O O O O O Si O Si Si O O O Si O O Si O O Hf O O O O O Hf O Hf Hf O O O Hf Hf O Hf Hf O O Hf Hf O O O O O O O O O Hf O O Hf Hf O O O O O O O Hf O O O Hf Hf Hf O Hf Hf O O O Hf O O O Hf O O O Hf O Hf O Hf O Ca Y Ca Ca Ca O O Y Y O Y O O O O O O O", "tags": "111010101100111010101010011111110101000001110000000000011001110011110001112212122212112122222111111122121221212212112121112111222212211221112122111111111111111111", "positions_angstrom": [[2.879, 7.931, 12.609], [7.596, 8.251, 9.748], [8.548, 2.163, 12.729], [5.884, 2.443, 5.651], [0.857, 3.488, 15.212], [0.564, 1.267, 5.566], [7.198, 10.406, 12.112], [8.22, 1.629, 8.451], [8.941, 6.137, 9.592], [4.201, 4.56, 10.683], [4.979, 0.571, 7.416], [3.121, 4.092, 7.834], [6.123, 6.448, 12.909], [0.799, 9.658, 9.934], [3.206, 9.259, 9.096], [8.508, 2.124, 5.411], [9.583, 0.075, 11.515], [9.2, 8.319, 6.028], [1.714, 8.634, 9.112], [8.0, 7.351, 5.422], [5.474, 0.747, 10.069], [5.835, 0.018, 8.669], [6.548, 5.005, 12.195], [1.862, 1.843, 8.928], [3.276, 1.653, 5.782], [4.354, 8.15, 8.983], [8.23, 1.804, 10.099], [3.462, 4.791, 9.255], [8.68, 7.416, 12.001], [3.027, 7.055, 11.272], [0.108, 5.437, 11.585], [1.917, 7.327, 10.109], [7.012, 6.582, 7.699], [9.197, 6.06, 11.231], [3.934, 6.487, 6.32], [4.478, 7.543, 10.519], [9.583, 1.3, 7.648], [5.411, 6.386, 5.626], [4.66, 1.943, 6.6], [0.157, 7.94, 5.379], [6.974, 6.236, 6.098], [1.385, 0.778, 12.253], [3.072, 1.503, 9.887], [8.245, 1.018, 11.584], [1.915, 0.639, 7.836], [9.534, 1.0, 6.044], [1.792, 3.168, 7.965], [2.84, 7.321, 5.461], [8.152, 7.243, 8.659], [7.395, 0.229, 8.263], [2.162, 9.77, 5.575], [4.149, 7.168, 7.762], [7.429, 4.682, 5.779], [3.195, 5.057, 6.546], [1.643, 8.293, 5.958], [4.157, 0.752, 12.366], [5.739, 5.071, 10.777], [9.048, 9.944, 5.777], [7.467, 2.858, 7.693], [8.121, 4.913, 11.854], [4.357, 3.065, 11.227], [3.145, 8.165, 14.214], [4.41, 3.12, 7.69], [1.981, 0.748, 6.191], [4.289, 1.461, 10.956], [0.594, 1.778, 9.979], [5.659, 8.952, 8.652], [7.589, 5.236, 15.192], [7.337, 3.072, 6.085], [9.196, 7.953, 7.631], [1.437, 8.235, 7.555], [0.56, 0.403, 10.95], [3.93, 8.358, 19.888], [0.903, 10.023, 17.58], [2.272, 0.521, 23.193], [0.52, 6.92, 23.618], [4.726, 8.405, 14.526], [2.276, 9.768, 21.609], [0.341, 5.929, 19.427], [5.773, 9.775, 21.606], [9.271, 0.522, 23.191], [5.772, 7.248, 21.806], [9.275, 7.544, 19.264], [5.772, 0.525, 23.19], [2.696, 1.603, 18.704], [3.122, 3.683, 17.272], [5.772, 1.998, 21.8], [7.852, 3.25, 14.347], [7.523, 8.362, 22.089], [7.523, 4.48, 23.563], [5.772, 5.774, 23.194], [0.524, 3.108, 22.091], [4.024, 4.479, 23.566], [7.672, 3.2, 19.845], [6.197, 6.717, 14.918], [10.14, 0.717, 16.76], [10.304, 7.289, 14.887], [1.126, 4.846, 16.09], [0.537, 3.092, 19.921], [0.836, 2.155, 16.119], [0.522, 4.478, 23.563], [9.273, 7.243, 21.797], [0.577, 8.451, 19.975], [7.525, 6.922, 23.616], [7.586, 1.915, 15.789], [7.523, 3.112, 22.089], [2.272, 7.24, 21.803], [10.056, 9.948, 15.326], [4.021, 8.36, 22.093], [0.86, 8.45, 16.084], [7.523, 9.73, 23.564], [0.521, 9.727, 23.56], [5.76, 0.617, 18.291], [2.272, 1.991, 21.802], [5.802, 3.252, 17.662], [3.197, 5.569, 18.89], [4.02, 6.92, 23.621], [4.273, 1.954, 17.504], [9.274, 1.994, 21.802], [9.747, 7.66, 17.396], [4.153, 3.274, 20.026], [9.397, 4.363, 19.476], [4.022, 3.111, 22.091], [2.43, 3.598, 19.247], [2.08, 7.452, 17.537], [2.163, 7.187, 19.479], [2.272, 5.771, 23.195], [5.772, 4.526, 21.608], [4.022, 1.671, 23.617], [4.024, 9.729, 23.566], [2.997, 5.707, 16.709], [7.521, 1.672, 23.615], [9.27, 9.771, 21.606], [1.806, 3.136, 13.959], [5.731, 9.288, 19.242], [9.273, 4.52, 21.605], [0.522, 1.669, 23.621], [2.513, 6.988, 15.114], [7.545, 2.309, 17.938], [8.706, 0.698, 18.113], [9.272, 5.774, 23.189], [7.5, 8.51, 19.869], [0.523, 8.357, 22.088], [2.275, 4.52, 21.61], [9.23, 8.827, 13.609], [5.934, 9.898, 15.867], [5.764, 4.806, 19.345], [1.289, 0.255, 19.722], [0.196, 3.393, 12.207], [5.723, 8.544, 17.477], [7.294, 8.359, 14.971], [9.504, 5.758, 16.116], [2.744, 1.058, 13.938], [4.844, 5.922, 16.158], [6.693, 8.357, 11.554], [9.837, 3.819, 14.605], [4.27, 0.977, 15.781], [3.272, 5.5, 11.652], [8.147, 5.909, 19.115], [6.258, 3.823, 13.257], [2.244, 9.444, 14.71], [9.05, 3.666, 17.605]]}, "structure_after_r2SCAN": {"cell_angstrom": [10.5, 10.5, 29.0], "elements": "O O O O Si O O Si O Si O Si O O O O O Si Si O O Si Si Si O Si O O O Si O O O Si Si O O O Si O Si O O Si O Si O O Si O O O O O Si O O O O O O Si O Si Si O O O Si O O Si O O Hf O O O O O Hf O Hf Hf O O O Hf Hf O Hf Hf O O Hf Hf O O O O O O O O O Hf O O Hf Hf O O O O O O O Hf O O O Hf Hf Hf O Hf Hf O O O Hf O O O Hf O O O Hf O Hf O Hf O Ca Y Ca Ca Ca O O Y Y O Y O O O O O O O", "tags": "111010101100111010101010011111110101000001110000000000011001110011110001112212122212112122222111111122121221212212112121112111222212211221112122111111111111111111", "positions_angstrom": [[2.936, 8.043, 12.301], [7.578, 8.18, 9.804], [8.815, 2.266, 12.642], [5.884, 2.443, 5.651], [1.282, 3.601, 14.685], [0.564, 1.267, 5.566], [7.18, 10.7, 12.306], [8.22, 1.629, 8.451], [8.998, 6.073, 9.439], [4.314, 4.536, 10.676], [4.979, 0.571, 7.416], [3.121, 4.092, 7.834], [6.39, 6.39, 12.883], [0.78, 9.543, 9.892], [3.259, 9.232, 9.136], [8.508, 2.124, 5.411], [9.485, 0.046, 11.317], [9.2, 8.319, 6.028], [1.779, 8.574, 9.088], [8.0, 7.351, 5.422], [5.51, 0.76, 10.051], [5.835, 0.018, 8.669], [6.747, 4.969, 12.141], [1.862, 1.843, 8.928], [3.276, 1.653, 5.782], [4.438, 8.135, 8.969], [8.213, 1.887, 10.086], [3.519, 4.749, 9.267], [9.0, 7.347, 11.821], [3.126, 6.988, 11.117], [0.295, 5.374, 11.309], [1.979, 7.217, 9.986], [7.012, 6.582, 7.699], [9.37, 5.981, 11.032], [3.934, 6.487, 6.32], [4.588, 7.427, 10.423], [9.583, 1.3, 7.648], [5.411, 6.386, 5.626], [4.66, 1.943, 6.6], [0.157, 7.94, 5.379], [6.974, 6.236, 6.098], [1.332, 0.47, 12.212], [3.071, 1.554, 9.893], [8.291, 1.148, 11.579], [1.915, 0.639, 7.836], [9.534, 1.0, 6.044], [1.792, 3.168, 7.965], [2.84, 7.321, 5.461], [8.152, 7.243, 8.659], [7.395, 0.229, 8.263], [2.162, 9.77, 5.575], [4.149, 7.168, 7.762], [7.429, 4.682, 5.779], [3.195, 5.057, 6.546], [1.643, 8.293, 5.958], [4.167, 0.687, 12.272], [5.867, 4.999, 10.77], [9.048, 9.944, 5.777], [7.467, 2.858, 7.693], [8.309, 4.866, 11.728], [4.468, 3.041, 11.225], [3.72, 8.208, 13.721], [4.41, 3.12, 7.69], [1.981, 0.748, 6.191], [4.323, 1.463, 10.912], [0.594, 1.724, 9.969], [5.705, 8.956, 8.579], [8.011, 5.478, 14.921], [7.337, 3.072, 6.085], [9.196, 7.953, 7.631], [1.437, 8.235, 7.555], [0.526, 0.308, 10.857], [4.472, 8.358, 18.998], [1.227, 10.384, 16.936], [2.763, 0.599, 22.367], [1.01, 6.998, 22.791], [5.297, 8.663, 13.65], [2.766, 9.846, 20.783], [0.72, 5.944, 18.581], [6.264, 9.853, 20.78], [9.762, 0.6, 22.365], [6.263, 7.326, 20.98], [9.726, 7.49, 18.549], [6.263, 0.603, 22.364], [3.1, 1.652, 17.998], [3.709, 3.728, 16.556], [6.263, 2.076, 20.974], [8.18, 3.388, 14.292], [8.014, 8.44, 21.263], [8.014, 4.558, 22.736], [6.263, 5.852, 22.368], [1.014, 3.186, 21.265], [4.514, 4.557, 22.74], [8.096, 3.292, 19.133], [6.621, 7.013, 14.834], [10.308, 1.05, 16.112], [11.127, 7.463, 14.32], [1.619, 4.938, 15.553], [0.987, 3.108, 19.13], [1.348, 2.218, 15.53], [1.013, 4.556, 22.736], [9.764, 7.321, 20.97], [1.028, 8.485, 19.161], [8.016, 7.0, 22.79], [8.125, 1.589, 15.363], [8.014, 3.19, 21.262], [2.763, 7.318, 20.977], [10.46, 10.171, 14.734], [4.512, 8.438, 21.267], [1.208, 8.808, 15.701], [8.013, 9.808, 22.738], [1.012, 9.805, 22.734], [6.232, 0.692, 17.874], [2.763, 2.069, 20.976], [6.418, 3.181, 16.78], [3.527, 5.61, 18.242], [4.511, 6.998, 22.795], [4.762, 1.978, 16.912], [9.764, 2.072, 20.976], [10.105, 7.868, 16.705], [4.69, 3.304, 19.166], [9.854, 4.324, 18.606], [4.512, 3.189, 21.265], [2.897, 3.619, 18.509], [2.558, 7.52, 16.748], [2.661, 7.313, 18.694], [2.763, 5.849, 22.369], [6.262, 4.604, 20.782], [4.512, 1.749, 22.791], [4.514, 9.807, 22.74], [3.609, 5.744, 16.11], [8.012, 1.75, 22.789], [9.761, 9.849, 20.78], [2.104, 3.202, 13.366], [6.237, 9.213, 18.284], [9.764, 4.598, 20.779], [1.013, 1.747, 22.794], [3.785, 6.739, 14.404], [7.862, 2.033, 17.587], [9.276, 0.644, 17.76], [9.763, 5.852, 22.363], [7.93, 8.435, 19.049], [1.014, 8.435, 21.262], [2.765, 4.598, 20.784], [10.044, 8.841, 12.984], [6.59, 10.316, 14.574], [6.258, 4.919, 18.345], [1.392, 0.487, 19.006], [0.333, 3.356, 11.867], [6.388, 8.775, 16.388], [7.838, 8.459, 14.126], [10.091, 6.018, 15.401], [2.806, 1.041, 13.826], [5.572, 6.099, 16.359], [6.991, 8.344, 11.777], [10.203, 3.925, 14.22], [4.738, 1.018, 15.216], [3.388, 5.483, 11.633], [8.637, 5.854, 18.112], [6.559, 3.77, 13.229], [2.852, 9.332, 14.522], [9.522, 3.261, 16.902]]}, "run_times": ["melt and quench of 2 cells with the learned potential PET-MAD, 64 runs (162 atoms): 2,284 to 5,014 s each on 4 vCPUs (AMD EPYC, Intel Xeon).", "r²SCAN relaxation, 128 runs (162 atoms): 101 to 951 s each on 16 vCPUs (AMD EPYC, Intel Xeon).", "HSE06 single point, 4 runs (162 atoms): 421 to 576 s each on 16 vCPUs (AMD EPYC)."]}